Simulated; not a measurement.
{"formula": "Ca2Ir2ZnGe3", "space_group": "Cm", "property": "Mössbauer parameters", "of": {"nucleus": "193Ir"}, "method": {"name": "r²SCAN", "program": "dft", "known_error": "These runs use's own PAW data, which differ from the ground state's."}, "notes": ["Spin–orbit coupling is left out, which can move the gradients at and beside Ir. In our tests it moved some heavy elements' by next to nothing, and Bi's in Bi₂Se₃ by over half."], "values": {"sites": {"Ir1": {"isomer_shift_mm_per_s": 0.47, "quadrupole_splitting_mm_per_s": -2.3, "Vzz_1e21_V_per_m2": -14.2, "asymmetry": 0.55, "Vzz_axis": "along b"}, "Ir2": {"isomer_shift_mm_per_s": 0.59, "quadrupole_splitting_mm_per_s": 1.56, "Vzz_1e21_V_per_m2": 9.23, "asymmetry": 0.77, "Vzz_axis": "at 87° to its shortest bond (to Ge)"}}, "mean_isomer_shift_mm_per_s": 0.53}, "structure": {"cell": {"a": 10.528, "b": 4.149, "c": 6.93, "beta": 90.76}, "sites": [["Ca", "2a", 0, 0, 0], ["Ca", "2a", 0.1368, 0, 0.5028], ["Ir", "2a", 0.2774, 0, 0.9947], ["Ir", "2a", 0.8582, 0, 0.5193], ["Zn", "2a", 0.417, 0, 0.3056], ["Ge", "2a", 0.4177, 0, 0.6953], ["Ge", "2a", 0.7152, 0, 0.8103], ["Ge", "2a", 0.7326, 0, 0.2075]], "relaxed_in": "r²SCAN", "starting_structure": "a calculated one from the Open Quantum Materials Database"}, "ground_state": {"method": "r²SCAN", "program": "dft", "energy_above_hull_meV_per_atom": 109, "magnetic_order": "none"}, "notes_on_the_results": {"notes": ["The parameters are for atoms at rest. Velocities are for the γ ray of 73 keV. The splitting has the sign of eQVzz, for the ground level's tabulated quadrupole moment Q of +751 mb (Stone, IAEA, INDC(NDS)-0833, 2021). A site's number counts its element's sites in the structure's order.", "By Löwdin's projections in the DFT code, Ir1's d orbitals hold 8.17 electrons, and dxy + dx²−y² − (dxz + dyz)/2 − dz² is +0.09, with z along the axis of Vzz; Ir2's d orbitals hold 8.24 electrons, and dxy + dx²−y² − (dxz + dyz)/2 − dz² is −0.05, with z along the axis of Vzz. These counts move charge from anions to cations, so they compare only between sites with like neighbours, and to about 0.03 electron. A positive imbalance makes Vzz more positive, but uneven p orbitals, which aren't counted, often outweigh it.", "The isomer shift is against Ir metal, from the density at the nucleus by a straight line that is fitted to the measured shifts of 7 sites. So few sites make the known error itself unsure, and five of them are complex ions, which we calculated in salts of our own choice."]}, "run_times": {"this_property": ["r²SCAN single point with electric field gradients (8 atoms, 2,560 k-points): 73 s on 16 vCPUs (Intel Xeon).", "r²SCAN single point with electric field gradients on a coarser k-mesh as a check (8 atoms, 1,296 k-points): 3.6 min on 4 vCPUs (Intel Xeon).", "r²SCAN single point (8 atoms, 576 k-points): 20 s on 16 vCPUs (AMD EPYC).", "Together these used 39 vCPU-minutes."]}}